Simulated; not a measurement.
{"material": "amorphous Al₀.₇Sc₀.₃O₁.₅ on 4H-SiC", "family": "amorphous insulators on GaN and silicon carbide", "design": {"channel": "4H-SiC", "host": "Al", "guest": "Sc", "share": 0.3, "nitrogen": 0}, "what": "one cell of amorphous Al₀.₇Sc₀.₃O₁.₅", "formula": "Al32Sc14O69", "method": "Quenched from the melt with the learned potential PET-MAD, which also gave the vibrations, and relaxed with its cell in r²SCAN (our DFT code). The gap with vibrations is from one snapshot, so its difference from the gap at rest is noisy. A gap is at Γ. It passes over one filled level for every 20 anions, and up to as many empty ones that are spread over fewer than ten atoms. Our DFT code is version 0.2.0, and VASP is version 6.6.1, in our patched build r10. PET-MAD gives forces in two ways, as the gradient of its energy and by a quicker direct prediction, which needn't agree with it. This cell was quenched with the gradient, and the glasses in the method's own check against measurements with the direct forces. The optical permittivity is from r²SCAN in VASP.", "check_against_measurements": {"summary": "Barriers for holes were compared with 18 photoemission values from three groups, mostly of simple oxides on GaN. A change of insulator within one group's values was 0.63 eV off, against 1.03 eV for predicting no change, but among the metal oxides alone it was hardly better than predicting no change. Barriers for electrons failed the same check (1.6 eV off, no better than no change), and oxynitrides, the interface's own dipole and the other properties are unchecked.", "properties": {"barrier for holes": {"bar": "missed, with an error in a change of 0.63 eV, where 0.5 was allowed and predicting no change gives 1.03", "least_change_taken_as_resolved": "0.65 eV"}}, "failed": {"barrier for electrons": "an error in a change of 1.63 eV, against a bar of 0.50 and 1.60 for predicting no change"}}, "known_limit": "Against 12 measured cases on GaN and SiC, ten of this method's conduction edges were within about 0.8 eV, as often high as low. MgO's was about 3 eV too low, and that of an oxide of Al and Ti 1.5 eV too high. So a change in the barrier for electrons between insulators was no better than predicting none.", "caveats": ["By our own rule, a cell is partly crystallised if its cations' strongest Bragg peak is over half a perfect crystal's. Glassy ones have 0.15 to 0.4 of it, and some lie between.", "The hybrid's gaps of these glasses can miss those of real films by about 2 eV either way. Silica's is 9.9 eV against a measured 8.9 (Afanas'ev and Stesmans, 2000), and MgO's barriers on GaN are 2.3 eV for holes and 0.1 for electrons, against a measured 1.2 and 2.8 (Supardan and colleagues, 2019)."], "quench_ps": 13.8, "partly_crystallised": false, "density_g_cm3": 3.082, "optical_permittivity_zz": 3.012, "gap_ev": {"r2scan": 4.594, "hse06": 5.685, "dielectric_dependent_pbe0": 7.224, "dielectric_dependent_pbe0_with_vibrations": 6.801}, "cations": {"Al": {"anions_around": 4.312, "median_bond_angstrom": 1.781}, "Sc": {"anions_around": 5.929, "median_bond_angstrom": 2.116}}, "largest_force_left_ev_angstrom": 0.036, "structure_from_learned_potential": {"lattice_angstrom": [[11.174, 0.0, 0.0], [0.0, 11.174, 0.0], [0.0, 0.0, 11.174]], "sites_fractional": [["O", 0.821, 0.0935, 0.6638], ["Sc", 0.1205, 0.4463, 0.2379], ["Sc", 0.2243, 0.3387, 0.4839], ["O", 0.6545, 0.3217, 0.6547], ["O", 0.6822, 0.1765, 0.4588], ["O", 0.937, 0.0431, 0.2342], ["O", 0.0154, 0.9168, 0.6047], ["Al", 0.5362, 0.5961, 0.5595], ["O", 0.0652, 0.3734, 0.3923], ["O", 0.597, 0.0841, 0.6894], ["O", 0.3408, 0.1005, 0.7053], ["O", 0.4566, 0.1237, 0.1209], ["O", 0.6792, 0.5733, 0.6471], ["O", 0.4561, 0.6789, 0.6677], ["O", 0.5896, 0.7009, 0.4526], ["Al", 0.4632, 0.9218, 0.9371], ["Sc", 0.1636, 0.8327, 0.0694], ["O", 0.7062, 0.1785, 0.053], ["O", 0.2134, 0.1615, 0.9972], ["Sc", 0.0875, 0.1292, 0.3064], ["Al", 0.5958, 0.6214, 0.318], ["Al", 0.317, 0.0653, 0.0733], ["Al", 0.2397, 0.1368, 0.8306], ["Sc", 0.8718, 0.8152, 0.5667], ["Al", 0.48, 0.112, 0.7949], ["O", 0.4044, 0.26, 0.5274], ["Al", 0.5084, 0.3573, 0.5891], ["Al", 0.766, 0.4395, 0.6323], ["Al", 0.2977, 0.9355, 0.3138], ["O", 0.0658, 0.5209, 0.8447], ["O", 0.7492, 0.6572, 0.0988], ["O", 0.8194, 0.6061, 0.8758], ["O", 0.1529, 0.4302, 0.0472], ["O", 0.6, 0.0117, 0.8905], ["O", 0.2831, 0.4011, 0.3274], ["Al", 0.196, 0.5499, 0.9301], ["O", 0.4314, 0.6608, 0.0525], ["O", 0.4127, 0.3676, 0.1246], ["O", 0.733, 0.8433, 0.7158], ["Sc", 0.3518, 0.0864, 0.5218], ["O", 0.048, 0.2678, 0.6039], ["Al", 0.2855, 0.6023, 0.6336], ["O", 0.8298, 0.0289, 0.8839], ["O", 0.1882, 0.4743, 0.6078], ["Al", 0.7222, 0.9941, 0.7599], ["O", 0.5888, 0.7644, 0.2402], ["O", 0.82, 0.4377, 0.0688], ["O", 0.4815, 0.2584, 0.8641], ["Al", 0.4474, 0.5067, 0.0625], ["Al", 0.3913, 0.8233, 0.656], ["Al", 0.1147, 0.2773, 0.0363], ["Al", 0.5214, 0.1158, 0.2652], ["O", 0.3637, 0.5959, 0.4881], ["O", 0.5381, 0.2734, 0.2923], ["O", 0.2056, 0.9327, 0.436], ["Al", 0.719, 0.0319, 0.9992], ["O", 0.3746, 0.0542, 0.9109], ["Al", 0.1274, 0.8344, 0.5272], ["Al", 0.3768, 0.3726, 0.8193], ["O", 0.8249, 0.3834, 0.4964], ["O", 0.4575, 0.5523, 0.2663], ["Sc", 0.7964, 0.0757, 0.3545], ["Sc", 0.5873, 0.8874, 0.4166], ["O", 0.9788, 0.2168, 0.9715], ["O", 0.4154, 0.8399, 0.8141], ["Al", 0.447, 0.7874, 0.1415], ["Al", 0.8226, 0.5425, 0.1853], ["O", 0.1815, 0.6193, 0.2939], ["O", 0.6137, 0.6538, 0.8731], ["O", 0.0638, 0.2648, 0.1858], ["O", 0.3536, 0.7872, 0.2765], ["O", 0.7093, 0.5182, 0.2918], ["Sc", 0.4335, 0.6568, 0.8522], ["O", 0.0896, 0.0862, 0.7914], ["Al", 0.7289, 0.6858, 0.7597], ["O", 0.2354, 0.2994, 0.8054], ["Sc", 0.693, 0.3444, 0.3739], ["O", 0.5916, 0.4556, 0.0158], ["O", 0.641, 0.0162, 0.2773], ["Sc", 0.0903, 0.3866, 0.7266], ["O", 0.4561, 0.918, 0.5508], ["O", 0.4346, 0.4454, 0.6939], ["O", 0.2434, 0.7672, 0.6108], ["Sc", 0.5445, 0.2728, 0.0372], ["O", 0.2673, 0.6149, 0.7914], ["Al", 0.4284, 0.3868, 0.279], ["O", 0.7868, 0.9127, 0.0904], ["O", 0.9514, 0.1441, 0.4447], ["Al", 0.6843, 0.7968, 0.1166], ["O", 0.177, 0.6816, 0.0118], ["Al", 0.6963, 0.1757, 0.6107], ["O", 0.8986, 0.4329, 0.7154], ["O", 0.422, 0.027, 0.351], ["O", 0.0306, 0.9519, 0.0078], ["O", 0.2196, 0.0186, 0.2012], ["O", 0.9625, 0.5657, 0.2462], ["Al", 0.0403, 0.691, 0.3029], ["Al", 0.9572, 0.3031, 0.4753], ["Al", 0.9846, 0.0695, 0.91], ["Al", 0.9402, 0.9251, 0.1364], ["O", 0.3459, 0.8957, 0.0604], ["Al", 0.935, 0.5709, 0.7827], ["O", 0.026, 0.8069, 0.1948], ["O", 0.2082, 0.1637, 0.4393], ["Sc", 0.859, 0.27, 0.1079], ["O", 0.8101, 0.2586, 0.2754], ["O", 0.5604, 0.8563, 0.044], ["O", 0.7613, 0.9117, 0.454], ["Sc", 0.9967, 0.0927, 0.6236], ["Al", 0.7076, 0.5575, 0.9741], ["O", 0.3598, 0.4834, 0.9309], ["O", 0.0175, 0.7482, 0.4474], ["Al", 0.3293, 0.6312, 0.3411], ["O", 0.56, 0.4545, 0.4751], ["O", 0.8906, 0.6804, 0.6791]]}, "structure_after_r2scan": {"lattice_angstrom": [[10.753, -0.01, -0.331], [-0.01, 10.921, -0.031], [-0.331, -0.031, 11.925]], "sites_fractional": [["O", 0.8284, 0.0981, 0.6826], ["Sc", 0.1047, 0.4293, 0.2458], ["Sc", 0.258, 0.3416, 0.4672], ["O", 0.691, 0.3481, 0.6643], ["O", 0.685, 0.1809, 0.482], ["O", 0.9269, 0.045, 0.2444], ["O", 0.0172, 0.9228, 0.5909], ["Al", 0.5466, 0.624, 0.5387], ["O", 0.0741, 0.3388, 0.392], ["O", 0.5956, 0.1137, 0.698], ["O", 0.3369, 0.092, 0.7137], ["O", 0.4596, 0.1287, 0.1296], ["O", 0.7063, 0.6143, 0.6239], ["O", 0.4586, 0.6846, 0.6479], ["O", 0.5918, 0.7189, 0.4295], ["Al", 0.4475, 0.9056, 0.9234], ["Sc", 0.1642, 0.8257, 0.0913], ["O", 0.7033, 0.1351, 0.0562], ["O", 0.2144, 0.1693, 0.9976], ["Sc", 0.0871, 0.1328, 0.3378], ["Al", 0.5921, 0.6316, 0.3062], ["Al", 0.3211, 0.0655, 0.0687], ["Al", 0.2356, 0.1376, 0.8398], ["Sc", 0.8651, 0.8171, 0.5815], ["Al", 0.4805, 0.1092, 0.8032], ["O", 0.422, 0.2804, 0.5599], ["Al", 0.5303, 0.3836, 0.6205], ["Al", 0.7925, 0.4708, 0.6179], ["Al", 0.2923, 0.9441, 0.3083], ["O", 0.072, 0.5132, 0.8589], ["O", 0.7447, 0.6263, 0.0734], ["O", 0.8054, 0.5549, 0.8441], ["O", 0.1379, 0.4138, 0.071], ["O", 0.5858, 0.9928, 0.8664], ["O", 0.2823, 0.3808, 0.305], ["Al", 0.1762, 0.5257, 0.9729], ["O", 0.4513, 0.6658, 0.043], ["O", 0.452, 0.3814, 0.1157], ["O", 0.7137, 0.857, 0.6922], ["Sc", 0.3811, 0.1028, 0.5481], ["O", 0.0489, 0.278, 0.6262], ["Al", 0.2807, 0.6188, 0.5913], ["O", 0.8178, 0.0013, 0.887], ["O", 0.2008, 0.4777, 0.5615], ["Al", 0.7158, 0.9999, 0.7594], ["O", 0.5949, 0.7578, 0.2154], ["O", 0.7675, 0.3728, 0.0986], ["O", 0.4921, 0.2499, 0.8808], ["Al", 0.4532, 0.5114, 0.0355], ["Al", 0.3871, 0.8337, 0.6537], ["Al", 0.0992, 0.2568, 0.0544], ["Al", 0.513, 0.1185, 0.2707], ["O", 0.3689, 0.6183, 0.4672], ["O", 0.5234, 0.276, 0.3122], ["O", 0.168, 0.9335, 0.3929], ["Al", 0.6994, 0.9905, 0.9918], ["O", 0.3678, 0.0502, 0.9123], ["Al", 0.1127, 0.8441, 0.4998], ["Al", 0.3881, 0.3674, 0.8348], ["O", 0.8373, 0.396, 0.4943], ["O", 0.4467, 0.559, 0.2692], ["Sc", 0.7985, 0.0771, 0.3765], ["Sc", 0.5853, 0.9092, 0.4311], ["O", 0.9606, 0.1924, 0.9943], ["O", 0.3916, 0.8244, 0.8036], ["Al", 0.4485, 0.7922, 0.1318], ["Al", 0.7956, 0.508, 0.1754], ["O", 0.1682, 0.6089, 0.2993], ["O", 0.6179, 0.6875, 0.8554], ["O", 0.0539, 0.2476, 0.1952], ["O", 0.3453, 0.7932, 0.2562], ["O", 0.694, 0.5129, 0.2863], ["Sc", 0.4209, 0.633, 0.8116], ["O", 0.0805, 0.0756, 0.811], ["Al", 0.7326, 0.7064, 0.7527], ["O", 0.2435, 0.2984, 0.7996], ["Sc", 0.6876, 0.3442, 0.3899], ["O", 0.5783, 0.4611, 0.9594], ["O", 0.6378, 0.0183, 0.2979], ["Sc", 0.1282, 0.4293, 0.709], ["O", 0.4615, 0.9283, 0.5615], ["O", 0.4641, 0.4532, 0.735], ["O", 0.2399, 0.7833, 0.5836], ["Sc", 0.5869, 0.2793, 0.0366], ["O", 0.2564, 0.5953, 0.736], ["Al", 0.4284, 0.393, 0.2566], ["O", 0.7934, 0.8898, 0.0894], ["O", 0.9602, 0.1422, 0.4647], ["Al", 0.6861, 0.7732, 0.0994], ["O", 0.1787, 0.6696, 0.0311], ["Al", 0.7083, 0.1923, 0.6255], ["O", 0.9458, 0.4969, 0.6713], ["O", 0.4215, 0.0286, 0.3637], ["O", 0.0297, 0.9453, 0.0273], ["O", 0.2292, 0.0196, 0.1895], ["O", 0.9425, 0.5476, 0.2393], ["Al", 0.0207, 0.6791, 0.3044], ["Al", 0.9714, 0.3058, 0.4938], ["Al", 0.9748, 0.0521, 0.9212], ["Al", 0.9411, 0.9247, 0.1495], ["O", 0.3436, 0.8901, 0.0484], ["Al", 0.9477, 0.588, 0.7924], ["O", 0.022, 0.7985, 0.2047], ["O", 0.2286, 0.159, 0.4608], ["Sc", 0.855, 0.2142, 0.1427], ["O", 0.7954, 0.2471, 0.2964], ["O", 0.571, 0.8718, 0.0329], ["O", 0.7653, 0.921, 0.4722], ["Sc", 0.0064, 0.098, 0.6447], ["Al", 0.6917, 0.5682, 0.936], ["O", 0.3337, 0.4866, 0.9284], ["O", 0.999, 0.7374, 0.4422], ["Al", 0.3233, 0.6432, 0.3282], ["O", 0.5688, 0.4682, 0.5007], ["O", 0.9022, 0.7317, 0.7404]]}, "run_times": ["r²SCAN and HSE06 on the channel's crystal in our DFT code (8 atoms): 8 s on 16 vCPUs (Intel Xeon).", "melt and quench of the insulator on the channel with PET-MAD, 10 runs (290 atoms): 690 to 1,707 s each on 16 vCPUs (AMD EPYC, Intel Xeon).", "r²SCAN relaxation of the stack in our DFT code, 10 runs (386 atoms): 160 to 316 s each on 16 vCPUs (AMD EPYC, Intel Xeon).", "melt, quench and vibrations of the glass with PET-MAD, on its energy's gradient, 6 runs (115 atoms): 3,943 to 4,009 s each on 4 vCPUs (AMD EPYC).", "r²SCAN relaxation of the glass in our DFT code, 6 runs (115 atoms): 74 to 357 s each on 16 vCPUs (AMD EPYC, Intel Xeon).", "levels of the glass in our DFT code, once with HSE06 and twice with dielectric-dependent PBE0, 6 runs (115 atoms): 177 to 557 s each on 16 vCPUs (AMD EPYC, Intel Xeon)."]}